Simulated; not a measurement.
{"guest": "Pt", "face": "Mo(321)", "about": "Pt in place of Mo, from the face inwards. That bears on whether it gathers at the face of a growing film of Mo, or is buried in it. The face was cut from the crystal with a = 3.15 Å. It has narrow (110) terraces, between close-packed steps.", "method": "Plane-wave PAW DFT in VASP 6.6.1, with its usual datasets at 450 eV. rev-vdW-DF2 made the structures, from the proposals of the learned potential PET-MAD. RPBE, BEEF-vdW and r²SCAN+rVV10 are single points on those, with all lengths scaled to each one's own lattice. The face is an ideal one, in a small cell with no other defect, and energies are electronic unless they say otherwise. The slab is Mo39, 9.9 Å thick with its lowest 12 atoms held, in a cell of 0.56 nm² by 23.6 Å. Its k-mesh is 3×3 for structures and 4×5 shifted for energies, which are extrapolated from a Gaussian smearing of 0.2 eV, and have a dipole correction. The slab's runs have no spin, and each state was tested for a magnet from one start in rev-vdW-DF2. Against rev-vdW-DF2's, lengths are +0.9% in RPBE, +0.6% in BEEF-vdW, +0.0% in r²SCAN+rVV10. The guest is counted from solid Pt, and the atom that it replaces from solid Mo.", "search": "One Mo atom was replaced in each of 4 of its planes. At each site, PET-MAD relaxed 32 starts up to 1.5 Å off the site, and DFT the lowest one or two that stayed within 2.4 Å of it and left the other atoms on theirs. Any structure in which whole planes of the film had slid was set aside, even if lower, since these values are for the unfaulted film. The guest may be lower between the atoms, on top of the face, or where a neighbour has filled the site, none of which is sought here, and nor is any barrier.", "known_errors": ["Our check against measurements, mostly quoted ones, had only lone atoms in pure metals, with no halogen and only two on a lattice site. It added the interstitials' zero-point energies. For the deepest H's energy against the enthalpy of solution in the bulk, in 14 cases (H), rev-vdW-DF2 was off by a mean 0.11 eV (24% of their mean size), and by 21% in the changes between them, which met our mark. The first figure is 42% in RPBE, 52% in BEEF-vdW and 23% in r²SCAN+rVV10. For the face's state against the deepest, beside the enthalpy of segregation, in 15 cases (C, S, Si and H), rev-vdW-DF2 was off by a mean 0.29 eV (23% of their mean size), and by 56% in the changes between them, which missed our mark. The first figure is 25% in RPBE, 25% in BEEF-vdW and 30% in r²SCAN+rVV10. Those on a lattice site were off by 0.70 eV (50%) and 0.75 eV (79%), against measurements that we had marked beforehand as weak.", "In random samples, the differences between a case's states and tops moved by a mean 0.01 eV (1% of their mean size) and at most 0.10 eV, in 174 cases, with two more k-points each way in rev-vdW-DF2. Lone atoms' formation energies then moved by a mean 0.01 eV (1% of their mean size) and at most 0.14 eV, in 171 cases. The Bader charges' grid wasn't tested.", "Our DFT code, a second code with its own datasets, differed on the energies between states and tops by a mean 0.02 eV (1% of their mean size) and at most 0.14 eV, in 122 cases, and in r²SCAN+rVV10 by a mean 0.02 eV (1% of their mean size) and at most 0.15 eV, in 122 cases. It didn't repeat the formation energies.", "On lattice sites, a larger slab moved those differences in rev-vdW-DF2 by a mean 0.11 eV (13% of their mean size) and at most 0.53 eV, in 18 cases, and the formation energies by a mean 0.09 eV (5% of their mean size) and at most 0.59 eV, in 20 cases.", "Between the atoms, a larger slab moved those differences in rev-vdW-DF2 by a mean 0.08 eV (4% of their mean size) and at most 0.37 eV, in 9 cases, and the formation energies by a mean 0.05 eV (4% of their mean size) and at most 0.20 eV, in 9 cases.", "With three times the starts, on the same potential, 1 of 119 states and 1 of 15 tops were new or over 0.05 eV lower."], "sites": [{"site_under_the_outermost_atoms_Å": 0.0, "the_guest_lies": "in the site", "formation_energy_eV": {"rev-vdW-DF2": -1.15, "RPBE": -1.23, "BEEF-vdW": -1.21, "r²SCAN+rVV10": -1.25, "range": "0.10 eV, 8% of their mean size", "signs": "agree"}, "energy_over_that_at_4.0_Å_eV": {"rev-vdW-DF2": -1.43, "RPBE": -1.53, "BEEF-vdW": -1.55, "r²SCAN+rVV10": -1.54, "range": "0.12 eV, 8% of their mean size", "signs": "agree"}, "in_rev-vdW-DF2": {"move_off_the_site_Å": 0.03, "height_over_the_clean_face's_outermost_atoms_Å": 0.0, "nearest_neighbours_Å": {"Mo": [2.61, 2.7, 2.75, 2.77, 2.81, 2.99, 3.0, 3.05]}, "bader_charge_e": -1.07, "largest_move_of_a_film_atom_Å": 0.1, "it_and_its_neighbours_Å": "Pt 0.00 0.00 0.00; Mo -0.87 -0.46 -2.41; Mo 1.00 2.05 -1.44; Mo 0.96 -2.46 -0.76; Mo -2.77 0.02 0.03; Mo 2.81 0.00 0.02; Mo -1.76 1.94 -1.45; Mo 1.87 -0.44 -2.30; Mo -1.78 -2.35 -0.77"}}, {"site_under_the_outermost_atoms_Å": 0.7, "the_guest_lies": "in the site", "formation_energy_eV": {"rev-vdW-DF2": -0.7, "RPBE": -0.73, "BEEF-vdW": -0.7, "r²SCAN+rVV10": -0.73, "range": "0.03 eV, 4% of their mean size", "signs": "agree"}, "energy_over_that_at_4.0_Å_eV": {"rev-vdW-DF2": -0.97, "RPBE": -1.03, "BEEF-vdW": -1.04, "r²SCAN+rVV10": -1.03, "range": "0.07 eV, 7% of their mean size", "signs": "agree"}, "in_rev-vdW-DF2": {"move_off_the_site_Å": 0.05, "height_over_the_clean_face's_outermost_atoms_Å": -0.78, "nearest_neighbours_Å": {"Mo": [2.64, 2.74, 2.75, 2.75, 2.76, 2.8, 2.97, 3.02, 3.08, 3.15]}, "bader_charge_e": -1.12, "largest_move_of_a_film_atom_Å": 0.09, "it_and_its_neighbours_Å": "Pt 0.00 0.00 -0.78; Mo -0.80 -0.50 -3.24; Mo 1.02 -2.45 -1.43; Mo 1.06 2.00 -2.34; Mo -0.89 2.48 0.02; Mo -2.75 0.03 -0.71; Mo 2.80 -0.03 -0.72; Mo -1.68 1.92 -2.31; Mo -1.72 -2.39 -1.46; Mo 1.92 -0.46 -3.14; Mo 1.91 2.39 -0.04"}}, {"site_under_the_outermost_atoms_Å": 2.3, "the_guest_lies": "in the site", "formation_energy_eV": {"rev-vdW-DF2": 0.68, "RPBE": 0.7, "BEEF-vdW": 0.73, "r²SCAN+rVV10": 0.73, "range": "0.05 eV, 7% of their mean size", "signs": "agree"}, "energy_over_that_at_4.0_Å_eV": {"rev-vdW-DF2": 0.41, "RPBE": 0.4, "BEEF-vdW": 0.39, "r²SCAN+rVV10": 0.43, "range": "0.04 eV, 10% of their mean size", "signs": "agree"}, "in_rev-vdW-DF2": {"move_off_the_site_Å": 0.12, "height_over_the_clean_face's_outermost_atoms_Å": -2.43, "nearest_neighbours_Å": {"Mo": [2.71, 2.72, 2.73, 2.74, 2.76, 2.76, 2.81, 2.85, 2.99, 3.02, 3.03, 3.09, 3.09, 3.1]}, "bader_charge_e": -1.1, "largest_move_of_a_film_atom_Å": 0.15, "it_and_its_neighbours_Å": "Pt 0.00 0.00 -2.43; Mo -0.97 -0.52 -4.91; Mo 0.92 1.99 -4.04; Mo 2.73 -0.01 -2.31; Mo 0.93 0.48 0.10; Mo 0.91 -2.50 -3.16; Mo -2.76 -0.03 -2.30; Mo -0.98 2.43 -1.42; Mo -1.06 -2.01 -0.71; Mo 1.65 -1.86 -0.78; Mo 1.77 -0.50 -4.83; Mo -1.80 1.88 -3.97; Mo -1.88 0.43 -0.02; Mo 1.74 2.36 -1.46; Mo -1.81 -2.41 -3.14"}}, {"site_under_the_outermost_atoms_Å": 4.0, "the_guest_lies": "in the site", "formation_energy_eV": {"rev-vdW-DF2": 0.27, "RPBE": 0.3, "BEEF-vdW": 0.35, "r²SCAN+rVV10": 0.3, "range": "0.08 eV, 26% of their mean size", "signs": "agree"}, "in_rev-vdW-DF2": {"move_off_the_site_Å": 0.08, "height_over_the_clean_face's_outermost_atoms_Å": -3.94, "nearest_neighbours_Å": {"Mo": [2.73, 2.76, 2.77, 2.77, 2.78, 2.78, 2.8, 2.87, 3.01, 3.03, 3.14, 3.16, 3.18, 3.19]}, "bader_charge_e": -1.2, "largest_move_of_a_film_atom_Å": 0.1, "it_and_its_neighbours_Å": "Pt 0.00 0.00 -3.94; Mo 2.72 -0.01 -4.02; Mo 0.85 0.51 -1.36; Mo -0.99 2.46 -3.14; Mo -1.00 -2.00 -2.31; Mo 0.84 1.96 -5.72; Mo 0.84 -2.48 -4.89; Mo -2.80 -0.01 -4.00; Mo -1.01 -0.51 -6.59; Mo 1.71 -1.89 -2.35; Mo 1.73 2.37 -3.16; Mo -1.91 0.46 -1.50; Mo 1.71 -0.50 -6.55; Mo -1.88 1.89 -5.68; Mo -1.88 -2.42 -4.84"}}], "run_times": ["rev-vdW-DF2 single points on a crystal at several volumes in VASP, 2 runs (1 atoms): 353 s each on 16 vCPUs (AMD EPYC, Intel Xeon).", "RPBE single points on a crystal at several volumes in VASP, 2 runs (1 atoms): 21 to 25 s each on 16 vCPUs (AMD EPYC).", "BEEF-vdW single points on a crystal at several volumes in VASP, 2 runs (1 atoms): 420 to 467 s each on 16 vCPUs (AMD EPYC).", "r²SCAN+rVV10 single points on a crystal at several volumes in VASP, 2 runs (1 atoms): 94 to 132 s each on 16 vCPUs (AMD EPYC).", "a search with the learned potential PET-MAD, 5 runs (39 atoms): 33 to 50 s each on 16 vCPUs (AMD EPYC).", "rev-vdW-DF2 relaxation of a slab in VASP, with the learned potential PET-MAD choosing the steps, 6 runs (39 atoms): 595 to 1,363 s each on 16 vCPUs (AMD EPYC, Intel Xeon).", "rev-vdW-DF2 single point on a slab in VASP, with Bader's charges by critic2, 5 runs (39 atoms): 319 to 653 s each on 16 vCPUs (AMD EPYC, Intel Xeon).", "RPBE, BEEF-vdW and r²SCAN+rVV10 single points on a slab in VASP, 5 runs (39 atoms): 1,872 to 3,189 s each on 16 vCPUs (AMD EPYC, Intel Xeon).", "rev-vdW-DF2 test for spin in VASP, 5 runs (39 atoms): 781 to 1,418 s each on 16 vCPUs (AMD EPYC, Intel Xeon)."]}